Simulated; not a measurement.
{"formula": "Na2Mg(SO3)2·2H2O", "space_group": "P-1", "property": "Seebeck coefficient against doping and temperature", "of": {"carriers": "electrons"}, "method": {"name": "Boltzmann equation at a constant relaxation time, on r²SCAN's bands with spin–orbit coupling and without rVV10", "program": "The DFT code and BoltzTraP2 26.3.1", "known_error": "In our only tests with gaps over 1 eV in r²SCAN, on three oxides and TiCoSb, whose gaps reach 2.2 eV, it fell short of all 14 measured coefficients, typically by a third."}, "notes": ["BoltzTraP2 interpolated the bands from 235 k-points that symmetry leaves distinct, and misses further points near the edges by about 1 meV.", "Each mass is that of one parabolic band with as many electrons and the same conductivity or Seebeck coefficient.", "The values without an axis are for grains of all orientations side by side. In so low a symmetry the axes are the conductivity's principal ones, which are found anew at each doping and temperature.", "While one sign of carrier conducts, the coefficient depends on how the relaxation time changes with energy, and not on its length. The second set of values has scattering in proportion to the density of states, which in doped crystals missed measurements by more, nearly always falling short, and sometimes had the wrong sign.", "The highest power factor is sought among the dopings of 10¹⁷ to 10²¹ per cm³ that give the coefficient the carriers' own sign, and leave the Fermi level within 0.5 eV of the gap.", "Doping only moves the Fermi level in the static crystal's bands, which is crude at 10²¹ per cm³. Phonon drag and polarons are left out, and whether the crystal can be so doped or so heated isn't calculated.", "The remaining notes are on the crystal's structure and ground state.", "The gap in r²SCAN+rVV10 is typically 20 to 30% too narrow, by our tests."], "structure": {"cell": {"a": 5.164, "b": 5.786, "c": 7.448, "alpha": 103.07, "beta": 109.42, "gamma": 106.35}, "sites": [["Na", "2i", 0.1571, 0.4933, 0.8228], ["Mg", "1a", 0, 0, 0], ["H", "2i", 0.2295, 0.2624, 0.3961], ["H", "2i", 0.3562, 0.4585, 0.2999], ["S", "2i", 0.424, 0.0962, 0.7572], ["O", "2i", 0.1792, 0.307, 0.2719], ["O", "2i", 0.2333, 0.7986, 0.14], ["O", "2i", 0.3434, 0.185, 0.9359], ["O", "2i", 0.3553, 0.2723, 0.6376]], "relaxed_in": "r²SCAN+rVV10", "starting_structure": "a calculated one from the Materials Project"}, "values": {"net_doping_per_cm3": [1e+18, 1e+19, 1e+20, 1e+21], "seebeck_coefficient_microvolt_per_K": {"300 K": [-542, -346, -168, -62], "600 K": [-656, -458, -267, -113], "900 K": [-720, -522, -327, -149]}, "seebeck_coefficient_with_scattering_by_density_of_states_microvolt_per_K": {"300 K": [-471, -276, -103, 3], "600 K": [-571, -373, -182, -29], "900 K": [-636, -438, -243, -70]}, "seebeck_coefficient_by_axis_microvolt_per_K": {"best conducting": {"300 K": [-544, -347, -168, -57], "600 K": [-651, -453, -262, -103], "900 K": [-711, -513, -317, -138]}, "second": {"300 K": [-545, -349, -170, -62], "600 K": [-658, -460, -269, -112], "900 K": [-721, -522, -327, -146]}, "third": {"300 K": [-523, -327, -152, -90], "600 K": [-670, -473, -287, -160], "900 K": [-759, -561, -367, -196]}}, "conductivity_over_relaxation_time_1e18_per_ohm_m_s": {"300 K": [0.022, 0.22, 2.0, 14], "600 K": [0.017, 0.17, 1.6, 12], "900 K": [0.012, 0.12, 1.2, 9.4]}, "conductivity_over_relaxation_time_by_axis_1e18_per_ohm_m_s": {"best conducting": {"300 K": [0.033, 0.33, 3.2, 22], "600 K": [0.025, 0.25, 2.4, 17], "900 K": [0.018, 0.18, 1.7, 13]}, "second": {"300 K": [0.026, 0.25, 2.4, 17], "600 K": [0.02, 0.2, 1.9, 14], "900 K": [0.015, 0.15, 1.4, 11]}, "third": {"300 K": [0.0067, 0.066, 0.57, 3.7], "600 K": [0.0048, 0.048, 0.46, 3.8], "900 K": [0.004, 0.04, 0.4, 3.6]}}, "fermi_level_above_the_conduction_band_bottom_eV": {"300 K": [-0.1, -0.04, 0.04, 0.18], "600 K": [-0.26, -0.14, -0.02, 0.15], "900 K": [-0.46, -0.29, -0.1, 0.1]}, "conductivity_mass_in_electron_masses": {"300 K": [1.3, 1.3, 1.4, 2.0], "600 K": [1.7, 1.7, 1.8, 2.4], "900 K": [2.3, 2.3, 2.4, 3.0]}, "seebeck_mass_in_electron_masses": {"300 K": [1.5, 1.5, 1.5, 2.1], "600 K": [1.8, 1.8, 1.8, 2.1], "900 K": [1.9, 1.9, 1.9, 2.0]}, "highest_power_factor_over_relaxation_time_1e10_W_per_m_K2_s": {"300 K": 6.1, "600 K": 16, "900 K": 21}, "doping_at_that_power_factor_per_cm3": {"300 K": 3e+20, "600 K": 5e+20, "900 K": 7e+20}, "seebeck_coefficient_at_that_power_factor_microvolt_per_K": {"300 K": -114, "600 K": -150, "900 K": -173}, "gap_of_these_bands_eV": 5.65}, "ground_state": {"method": "r²SCAN+rVV10", "program": "dft", "energy_above_hull_meV_per_atom": 55, "magnetic_order": "none"}, "notes_on_the_results": {"notes": ["The bands have a gap of 5.65 eV, against a gap of 5.65 eV without spin–orbit coupling. Without spin–orbit coupling the ground state has a narrower gap, of 5.54 eV, but these bands' own was kept.", "Within 0.3 eV of their bottom, the conduction bands have minima at the zone-boundary point k = (0, 0.5, 0) (one valley) and at the zone-boundary point k = (0, 0, 0.5) (one valley, 0.24 eV higher). Here k is in the reciprocal axes of the conventional cell. Valleys with a barrier of under 15 meV between them count as one."]}, "run_times": {"this_property": ["r²SCAN single point (17 atoms, 60 k-points): 11 s on 4 vCPUs (AMD EPYC).", "r²SCAN single point (17 atoms, 210 k-points): 13 s on 16 vCPUs (AMD EPYC).", "r²SCAN single point with band energies, 2 runs (17 atoms, 60 k-points): 6 s (bands at 53 k-points) and 12 s (bands at 191 k-points) on 16 vCPUs (AMD EPYC).", "r²SCAN+SOC single point with band energies, 2 runs (17 atoms, 60 k-points): 51 s (bands at 106 k-points) and 58 s (bands at 169 k-points) on 16 vCPUs (Intel Xeon).", "BoltzTraP2, band interpolation and Boltzmann transport (17 atoms, 8 bands, 235 irreducible k-points): 5 s on 4 vCPUs (Intel Xeon).", "BoltzTraP2, band interpolation and search for valleys (17 atoms, 8 bands, 235 irreducible k-points): 2 s on 4 vCPUs (Intel Xeon).", "Together these used 39 vCPU-minutes."]}}